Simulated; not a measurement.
{"formula": "BaInGeF", "space_group": "P4/nmm", "property": "plasma frequency and Fermi velocity", "method": {"name": "r²SCAN+rVV10", "program": "The DFT code and BoltzTraP2 26.3.1", "known_error": "In our tests on 28 metals, its plasma frequencies missed the measured ones by 13% in the median and were mostly too high, most of all in the magnets Fe and FeSn, at 1.7 and 2.6 times the measured."}, "caution": "Some of these results are doubtful; see the notes after them.", "values": {"plasma_frequency_eV": null, "rms_fermi_velocity_1e5_m_per_s": null, "resistivity_times_mean_free_path_1e-16_ohm_m2": null}, "structure": {"origin_choice": 2, "cell": {"a": 4.452, "c": 9.552}, "sites": [["Ba", "2c", 0.25, 0.25, 0.3503], ["In", "2a", 0.75, 0.25, 0], ["Ge", "2c", 0.25, 0.25, 0.8178], ["F", "2b", 0.75, 0.25, 0.5]], "relaxed_in": "r²SCAN+rVV10", "starting_structure": "a calculated one, made by putting other elements into a structure from the Materials Project or the Crystallography Open Database and relaxing it with the learned potential PET-OMat"}, "ground_state": {"method": "r²SCAN+rVV10", "program": "dft", "energy_above_hull_meV_per_atom": 0, "magnetic_order": "none"}, "notes_on_the_results": {"notes": ["The sums over the Fermi surface are at 300 K, without spin–orbit coupling. The plasma frequency is Drude's, unscreened. All electrons are taken to have one mean free path λ, which isn't calculated. Correlations that make electrons heavier are left out. The figures below failed a check, so they are only a guide, and aren't given as values.", "The plasma frequency is 2.88 eV in the ab plane and 0.12 along c, with a root mean square of 2.35. The root-mean-square velocity is 5.99 × 10⁵ m/s. On their own k-mesh, these sums have 0.14 states per eV and atom at the Fermi level.", "The resistivity times λ is 41.0 × 10⁻¹⁶ Ω m² in the ab plane and 15000 along c, with a harmonic mean of 61.4. A product of over 999 isn't given as a value, since it is only rough, and the k-mesh's noise can make it far too low.", "A plasma frequency under 0.2 eV may be mostly the k-mesh's noise.", "These figures fail our check of the slopes at some points, where the interpolated ones are about 6% too shallow.", "The remaining notes are on the crystal's structure and ground state.", "The ground state's bands, in r²SCAN+rVV10, touch or overlap only slightly, and that functional can close a real gap."]}, "run_times": {"this_property": ["r²SCAN+rVV10 single point with band energies (8 atoms, 256 k-points, bands at 50 k-points): 19 s on 4 vCPUs (AMD EPYC).", "r²SCAN+rVV10 single point with band energies, 17 runs (8 atoms, 256 k-points): from 10 s (bands at 288 k-points) to 54 s (bands at 2,520 k-points) on 16 vCPUs (AMD EPYC), summing to 7.8 min.", "BoltzTraP2, band interpolation and Boltzmann transport, 5 runs (8 atoms, 3 bands): from 4 s (50 irreducible k-points) to 33 s (1,771 irreducible k-points) on 4 vCPUs (AMD EPYC), summing to 54 s.", "BoltzTraP2, band interpolation and Boltzmann transport, 2 runs (8 atoms, 3 bands): 82 s (4,620 irreducible k-points) and 13 min (12,600 irreducible k-points) on 32 vCPUs (Intel Xeon).", "Together these used 9.9 vCPU-hours."]}}